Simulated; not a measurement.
{"formula": "Ni2HfSb", "space_group": "P6_3/mmc", "property": "Mössbauer parameters", "of": {"nucleus": "121Sb"}, "method": {"name": "r²SCAN", "program": "dft", "known_error": "In our tests its isomer shifts missed 16 measured ones by 0.5 mm/s on average, and its quadrupole couplings missed 83 measured ones of various elements, three of them Sb's, by 10% in the median."}, "notes": ["The parameters are for atoms at rest. Velocities are for the γ ray of 37.13 keV. The coupling is eQVzz, for the ground level's tabulated quadrupole moment Q of −543 mb (Stone, IAEA, INDC(NDS)-0833, 2021).", "The isomer shift is against InSb, from the density at the nucleus by a straight line that is fitted to the measured shifts of 16 sites. In our tests that line put InSb itself at +0.47 mm/s, and not at zero. How well it ranks similar crystals hasn't been tested.", "Spin–orbit coupling is left out, which can move the gradients at and beside Hf and Sb. In our tests it moved some heavy elements' by next to nothing, and Bi's in Bi₂Se₃ by over half."], "caution": "The crystal's structure or ground state is in some doubt; see the notes after the results.", "structure": {"cell": {"a": 4.178, "c": 8.232}, "sites": [["Ni", "4f", "1/3", "2/3", 0.5966], ["Hf", "2c", "1/3", "2/3", 0.25], ["Sb", "2a", 0, 0, 0]], "relaxed_in": "r²SCAN", "starting_structure": "a calculated one from the Materials Project"}, "values": {"sites": {"Sb": {"isomer_shift_mm_per_s": 3.37, "quadrupole_coupling_mm_per_s": -1.15, "Vzz_1e21_V_per_m2": 2.63, "asymmetry": 0, "Vzz_axis": "along c"}}}, "ground_state": {"method": "r²SCAN", "program": "dft", "energy_above_hull_meV_per_atom": 50, "magnetic_order": "none"}, "notes_on_the_results": {"notes": ["By Löwdin's projections, Sb's valence shell holds 1.47 s and 3.78 p electrons, of which the p orbital along the axis of Vzz holds 1.25 electrons, and the two across it 1.26 each on average. These counts move charge from anions to cations, so they compare only between sites with like neighbours, and to about 0.03 electron. In our tests an imbalance of under 0.2 electron followed the gradient poorly. In a few test crystals an s electron was worth about −19 mm/s of shift, and a p electron +1.", "The remaining notes are on the crystal's structure and ground state.", "Learned potentials relaxed some other structures of this formula and put them higher, and DFT didn't calculate them, so one may still be lower."]}, "run_times": {"this_property": ["r²SCAN single point with electric field gradients (8 atoms, 4,000 k-points): 15 s on 16 vCPUs (AMD EPYC).", "r²SCAN single point with electric field gradients (8 atoms, 1,800 k-points): 19 s on 4 vCPUs (AMD EPYC).", "r²SCAN single point (8 atoms, 864 k-points): 15 s on 4 vCPUs (AMD EPYC).", "Together these used 6.3 vCPU-minutes."]}}